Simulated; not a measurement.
{"formula": "ZnSnAs2", "space_group": "I-42d", "property": "sound speeds, the Debye temperature, and rough estimates of the thermal conductivity", "method": {"name": "Christoffel's equation for sound, starting from the crystal as relaxed in PBE+D3", "program": "dft", "run_in": "PBE+D3", "by_quantity": ["Debye temperature, longitudinal speed of sound, transverse speed of sound: PBE+D3, from the elastic constants"], "in_general": "The elastic constants, from strained cells in the ground state's own method, give the speeds and the Debye temperature. Cahill's model gives the conductivity of a glass, and Slack's formula a rough one for the crystal, with no scattering calculated and the anharmonicity guessed from Poisson's ratio. In our test on 51 measured crystals, with r²SCAN's elastic constants, Slack's was typically off by a factor of 2.6, either way. The ground state's own program gives the stresses. Our own scripts fit the elastic constants to them, and apply the published formulas."}, "structure": {"cell": {"a": 5.857, "c": 11.766}, "sites": [["Zn", "4a", 0, 0, 0], ["Sn", "4b", 0, 0, 0.5], ["As", "8d", 0.2248, 0.25, 0.125]], "relaxed_in": "PBE+D3", "starting_structure": "a measured one from the Crystallography Open Database"}, "values": {"longitudinal_sound_speed_of_a_polycrystal_in_km/s": 4.3, "shear_sound_speed_of_a_polycrystal_in_km/s": 2.39, "Debye_mean_of_the_sound_speeds_in_km/s": 2.64, "highest_sound_speed_in_any_direction_in_km/s": 4.59, "lowest_sound_speed_in_any_direction_in_km/s": 1.9, "acoustic_impedance_of_a_polycrystal_in_MRayl": 23.6, "Debye_temperature_from_the_elastic_constants_in_K": 268, "least_lattice_thermal_conductivity_at_300_K_by_Cahill's_model_in_W/(m_K)": 0.56, "lattice_thermal_conductivity_at_300_K_by_Slack's_formula_in_W/(m_K)": null}, "notes_on_the_results": {"notes": ["Sound, from the elastic constants by the DFT code's PBE+D3: in a polycrystal 4.30 km/s lengthwise and 2.39 in shear, from a bulk modulus of 59.6 GPa, a shear modulus of 31.5 GPa and a density of 5.50 g/cm³. Its acoustic impedance is 23.6 MRayl.", "The three waves' speeds in km/s are 3.96, 2.78 and 2.77 along a; 4.01, 2.77 and 2.77 along c. Over all directions they range from 1.90 to 4.59.", "Debye temperature: 268 K, from a mean speed of 2.64 km/s, which is over the single crystal's directions and weights the slowest waves most.", "Cahill's model gives 0.56 W/(m K) at 300 K for the conductivity that its lattice would have as a glass, which is roughly the least that it could have.", "In PBE+D3 it is a metal, whose electrons carry and scatter heat, so Slack's estimate is left out."]}, "run_times": {"this_calculation": ["PBE+D3 relaxation in a fixed cell for the elastic constants, 4 runs (8 atoms, 12×12×12 k-mesh): from 66 s to 4.0 min (both of those: 5 steps) on 16 vCPUs, summing to 10 min."]}}